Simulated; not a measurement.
{"fragment": "RuCl2", "formula": "RuCl2", "covered_by": "Si*, 14 in the cell, or 14.4 a nm²", "face": "CsCl-type RuSi(110)", "about": "Part of a network of reactions for the thermal atomic layer deposition of RuSi on itself. The slab was cut from the crystal at rev-vdW-DF2's lattice (a = 2.931 Å), and is 6.3 Å thick, with its lowest 50% of atoms held and Ru and Si outermost. In rev-vdW-DF2 it had the lowest surface energy of 8 endings of 5 low-index faces that aren't polar, each in its smallest cell, at chemical potentials midway between those of the film's equilibria with its two neighbouring solids. In rev-vdW-DF2's tests of this slab with Cl, CO and an adatom, a finer k-mesh than the energies' moved an energy of adsorption by up to 0.03 eV (1.5%), a wider cell (where the site was the same) by 0.02 eV (1.1%), and more held layers by 0.04 eV (2.2%), where the percentages are of those energies' mean size. The film is taken to be this form of the crystal, though it may grow in another, or be amorphous.", "method": "Plane-wave PAW DFT in our DFT code. rev-vdW-DF2 made the structures and vibrations, from starts that learned potentials proposed, and r²SCAN+rVV10, optB88-vdW and RPBE are single points on those structures. optB88-vdW is close kin to rev-vdW-DF2, so their agreement shows little. RPBE has no dispersion, so it binds large fragments too weakly, to the slab and to each other. A star marks what is adsorbed. Energies are electronic, with no zero-point energy unless they say so. PET-MAD ran with D3 dispersion. The slab is Ru32Si32, with its lowest 32 atoms held, in a cell of 0.97 nm² by 25 Å, with a dipole correction. Its k-mesh is 2×2 shifted for structures and 3×3 for energies, which are extrapolated from a Gaussian smearing of 0.2 eV. Each energy had a search for lower electronic states. rev-vdW-DF2's also tested for a magnet, and the other methods have spin only where it found one. In a bond or a structure the slab's atoms are marked (s) and the layer's (l), and z is from the slab's highest atom under the layer alone. Atoms count as bonded within 1.22 times the sum of their covalent radii plus 0.1 Å, and hollows of different stacking aren't told apart. Wavenumbers are with the slab held still, so by the reduced mass the stretch of a bond to one of its atoms is too low, by up to about half where that atom is much the lighter. The layer is held still too, so the stretch of a heavy atom's bond to one of its light atoms can be several times too low. The layer serves as the surface. Its atoms stay near their places in the lowest arrangement found in which all touch the slab, and none of the slab's moves by over about 1.8 Å. Each energy is taken against that layer alone. Whatever the equation names is added to the whole layer. Whether such a layer would form, or last at a process's temperature, isn't tested here.", "the_layer_alone_in_rev-vdW-DF2": {"copies_by_their_bonds": {"Si to 1 Ru and 1 Si": 10, "Si to 2 Ru and 1 Si": 4}, "contacts_of_bonding_length_between_copies": {"Si–Si": 22}}, "known_errors": ["Against 9 binding energies of H, O and small molecules on Ru, Rh and Ir, derived from measurements, the mean absolute error was 0.33 eV (29% of the mean size) in rev-vdW-DF2, 0.49 (43%) in r²SCAN+rVV10, 0.33 (29%) in optB88-vdW and 0.29 (25%) in RPBE. In rev-vdW-DF2, all of them were too strong. RPBE's error is mostly that of NH₃ and two alkanes, which it binds too weakly or not at all. In rev-vdW-DF2, 7 differences between them of over 0.2 eV (0.61 on average) were 25% off, and 100% had the right sign. So rev-vdW-DF2 missed our pass mark (0.2 eV and 25%, with differences under 50% off and 85% right in sign). Trends between faces are barely tested. No measured case had a halogen, a precursor or a large ligand, or was on Mo or a compound.", "In all 26 whole reactions that were checked against tabulated enthalpies (of metal halides, carbonyls and RuO₄), all four methods put the way from the gaseous precursor to the film too far uphill, by a mean 1.6 to 1.9 eV a molecule (47% to 57% of the mean size). Their spread doesn't show this error, and how it's shared among the steps is unknown.", "That check is of clean faces. Among spectators only two values were checked, water's binding among O on Ru and CO's barrier to burning among O on Rh (with 0.44 of a layer, against the measured 0.5), and the mean absolute error was 0.18 eV (20% of the mean size) in rev-vdW-DF2, 0.33 (37%) in r²SCAN+rVV10, 0.18 (21%) in optB88-vdW and 0.27 (30%) in RPBE. These are too few for a pass.", "A lower arrangement may exist. A fragment that is no step's reactant has seldom had such a start.", "Of 161 random states and tops on covered faces, a search twice as long from another seed found one lower by over 0.1 eV for 29 (18%), by 1.12 eV at most, and only a higher one for 25. It found one for 1 of the 2 that had none.", "In 14 random cases with no spin in the narrower cells, VASP's r²SCAN+rVV10 gave the saddles' heights over their two ends within 0.008 eV of this program's on average (1.0% of their mean size), and 0.04 eV at worst."], "search": "The learned potential PET-MAD relaxed 112 starts, and then 64 changes to the lowest. Another learned potential relaxed the lowest again, with more starts. DFT relaxed 5 of the proposed structures.", "reaction": "Ru(solid) + 2 HCl(g) → RuCl2* + H2(g)", "its_energy_eV": {"covered": {"rev-vdW-DF2": -1.91, "r²SCAN+rVV10": -2.06, "optB88-vdW": -2.16, "RPBE": -1.57, "range": "0.59 eV, 31% of their mean size (0.25 eV without RPBE)", "signs": "agree"}, "clean": {"rev-vdW-DF2": -1.05, "r²SCAN+rVV10": -1.29, "optB88-vdW": -1.18, "RPBE": -0.33}}, "rise_from_the_clean_face_eV": {"rev-vdW-DF2": -0.86, "r²SCAN+rVV10": -0.77, "optB88-vdW": -0.98, "RPBE": -1.24, "range": "0.47 eV, 49% of their mean size (0.21 eV without RPBE)", "signs": "agree"}, "in_rev-vdW-DF2": {"bonded": "Ru to 4 Si; Cl to 1 Si", "bonded_on_the_clean_face": "Ru to 2 Ru and 2 Si; Cl to 1 Ru (×2)", "bonds_to_the_slab_Å": {"Ru1–Si(l)": [2.31, 2.32, 2.33, 2.35], "Cl3–Si(l)": [2.2]}, "own_bonds_Å": {"Ru1–Cl2": 2.31, "Ru1–Cl3": 2.69}, "bader_charge_e": -1.77, "bader_charges_e": {"Ru1": -0.61, "Cl2": -0.51, "Cl3": -0.64}, "work_function_eV": {"the_layer_alone": 4.31, "with_it": 5.47}, "structure_Å": "Ru1 0.00 0.00 3.60; Cl2 -1.39 -0.68 5.32; Cl3 2.06 0.72 5.18; Si(l) -1.79 -0.34 2.15; Si(l) 0.42 -1.90 2.34; Si(l) -0.29 1.60 1.96; Si(l) 2.21 0.53 2.99"}, "doubts": ["Some of these results are doubtful; see the notes after them."], "notes_on_the_results": {"doubts": ["RuCl2* moves an atom of the slab or the layer by 0.78 Å, so it doesn't simply lie on the face as that was cut.", "In rev-vdW-DF2 1 of 5 starts of RuCl2* didn't stay as they were. The lowest of those moved an atom of the surface by 1.8 Å, 0.19 eV above the given state."]}, "run_times": ["a search for a fragment's layers with the learned potential PET-MAD (84 atoms): 1,604 s on 16 vCPUs (AMD EPYC).", "anneals by molecular dynamics, and relaxations with a learned potential, and not DFT (78 atoms): 102 s on one shared H100.", "relaxations with a learned potential, and not DFT, 2 runs (78 to 81 atoms): 2 to 24 s each on one shared H100.", "rev-vdW-DF2 relaxation of a slab in our DFT code, 10 runs (78 to 81 atoms): 53 to 484 s each on 16 vCPUs (AMD EPYC, Intel Xeon).", "rev-vdW-DF2 single point on a slab in our DFT code, with a search for lower electronic states, 4 runs (78 to 81 atoms): 32 to 235 s each on 16 vCPUs (AMD EPYC, Intel Xeon).", "a search for a fragment's poses with the learned potential PET-MAD (81 atoms): 719 s on 16 vCPUs (Intel Xeon).", "r²SCAN+rVV10 single point on a slab in our DFT code, with a search for lower electronic states, 2 runs (78 to 81 atoms): 114 to 139 s each on 16 vCPUs (AMD EPYC).", "optB88-vdW single point on a slab in our DFT code, with a search for lower electronic states, 2 runs (78 to 81 atoms): 37 to 76 s each on 16 vCPUs (AMD EPYC, Intel Xeon).", "RPBE single point on a slab in our DFT code, with a search for lower electronic states, 2 runs (78 to 81 atoms): 25 to 26 s each on 16 vCPUs (AMD EPYC).", "rev-vdW-DF2 force constants of an adsorbate by finite differences in our DFT code (81 atoms): 380 s on 16 vCPUs (AMD EPYC)."]}